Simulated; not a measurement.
{"formula": "Sc2In3Ga3", "space_group": "Pmmm", "property": "Bader charges", "method": {"name": "r²SCAN, with Bader's analysis of the density", "program": "our DFT code", "known_error": "In our tests on over 100 crystals, our DFT code's and VASP's mean charges of an element differed by 0.01 e in the median, and by about 0.3 e at most, in perchlorates, where our DFT code's match a calculation with all the electrons."}, "notes": ["A Bader charge is not an oxidation state: in a salt it's usually smaller, and in an alloy it also counts how the atoms share the space.", "Our own script averages the atoms' charges, and gives any maximum of the density on a bond between two like atoms of a non-metal or metalloid to those atoms.", "Electrons between the atoms, as in an electride, count as an atom's unless the density has a maximum there."], "values": {"mean_charges_e": {"Sc": 1.4, "In": -0.36, "Ga": -0.58}, "mean_basin_volumes_Å3": {"Sc": 12.3, "In": 23.5, "Ga": 21.3}}, "structure": {"cell": {"a": 4.224, "b": 4.314, "c": 8.725}, "sites": [["Sc", "2q", 0, 0, 0.261], ["In", "1b", 0.5, 0, 0], ["In", "1e", 0, 0.5, 0], ["In", "1g", 0, 0.5, 0.5], ["Ga", "1d", 0.5, 0, 0.5], ["Ga", "2t", 0.5, 0.5, 0.2582]], "relaxed_in": "r²SCAN", "starting_structure": "a calculated one from the Alexandria database"}, "ground_state": {"method": "r²SCAN", "program": "our DFT code", "energy_above_hull_meV_per_atom": 39, "magnetic_order": "none"}, "run_times": {"this_property": ["Our DFT code, r²SCAN single point with Bader charges (8 atoms, 512 k-points): 28 s on 4 vCPUs (AMD EPYC)."]}}